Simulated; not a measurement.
{"property": "adsorption energy beyond DFT", "adsorbate": "AlMe2Cl", "adsorbate_name": "chlorodimethylaluminium", "adsorbate_formula": "C2H6AlCl", "surface": "TiN(111), with a full layer of O in the places of the next N, and H on one O in three", "series": ["Adsorption of the methylaluminium chlorides on TiN(111), with a full layer of O in the places of the next N, and H on one O in three, changing the number of Cl", "Adsorption of compounds of Al on TiN(111), with a full layer of O in the places of the next N, and H on one O in three, changing the ligands", "Adsorption of AlMe2Cl on the metals, nitrides and oxides that meet in selective deposition, changing the surface", "Adsorption of AlMe2Cl on TiN(111), changing how the surface is ended"], "definition": "The energy of the slab with one adsorbate, less those of the relaxed clean slab and the free adsorbate, so that a negative one means binding. It has no zero-point, thermal or spin–orbit term.", "slab": "The slab was cut from the bulk crystal, with 7 atomic layers, of which 4 are Ti. The lowest 3 are held at the bulk's places. A held layer of O covers its back. Its cell has 48 Ti, 36 N, 24 O and 4 H, and one adsorbate on one side, which is 1.08 per nm².", "structures": "A value beyond DFT is from single points on r²SCAN+rVV10's lattice and structures, and not at its own minimum. The structure with the adsorbate is the lowest found in which it stays whole, from poses that learned potentials proposed. Its Al is bonded to 1 O of the surface. It accepts 1 hydrogen bond.", "methods": {"RPA": "Exact exchange and the RPA's correlation on PBEsol's orbitals, with PAW, cutoffs of 570 eV for the orbitals and 200 eV for the response, and the DFT code's own corrections for that cutoff and for the mesh. It takes the whole slab, without spin, in a cell 26 Å high, with a shifted 2×2 mesh, and the free adsorbate in a box. The slab has Fermi–Dirac smearing of 0.1 eV.", "the functionals": "Plane-wave PAW DFT, with a dipole correction and Gaussian smearing of 0.2 eV, extrapolated to none. r²SCAN+rVV10 relaxed the slabs at a cutoff of 570 eV with a shifted 2×2 mesh, and their energies are single points with a shifted 3×3 mesh. rev-vdW-DF2 and vdW-DF2 each relaxed the lowest structure and its references again, with no search of its own (so a looser form may be lower in it) and with the slab scaled to its own lattice, at 510 eV (570 for vdW-DF2). The free adsorbate is in a box, at Γ with 0.01 eV of smearing, relaxed from a conformer that the learned potential OrbMol chose. The DFT code's cutoffs are the middle of a smooth edge, and its single points have its search for lower electronic states. The slab's runs have no spin."}, "known_errors": {"beyond DFT": "This sort of face and adsorbate is unchecked against measurements. In tests of convergence alone, a finer mesh or a higher response cutoff moved the RPA by 0.01 eV (1%) on average.", "the functionals": "This sort of face wasn't checked against measurements. On others r²SCAN+rVV10 mostly bound small adsorbates too strongly, with mean errors of 23% for atoms, radicals and CO on bare metals, 31% for other molecules there and 41% on bare conducting compounds. Against the RPA on its own structures, on Cu, Ru, Mo and TiN, r²SCAN+rVV10 bound molecules more strongly by 0.42 eV on average (44%, in 38 cases), and atoms and radicals by 0.45 eV (12%, in 17). rev-vdW-DF2 did so by 21% and 13%. In 70 random cases, two searches that were at least as thorough as this one differed by over 0.05 eV in five (by up to 1.2 eV, or about 50%), and in a sixth only one of them found a minimum with the molecule whole. So a lower structure is missed in a few per cent or more. In 25 cases, 1.3 to 2 times the area moved the energy by 0.02 eV on average (1%), and 0.19 at most. On ten metallic faces two more held layers moved CO's and O's energies by 0.06 eV on average (2%), and by 0.13 at most."}, "notes": ["The full, ordered layer is an idealised ending.", "The energies count from a single molecule, but its vapour can be largely dimers or larger clusters, from which it would bind less strongly."], "adsorption_energy_eV": {"RPA": -1.71, "r²SCAN+rVV10": -1.97, "rev-vdW-DF2": -1.74, "vdW-DF2": -1.49}, "agreement": "All the methods agree on the sign.", "structure": {"about": "In Å, from the slab's nearest atom, with z along the outward normal.", "cell_ang": [[10.347, 0.0, 0.0], [-5.174, 8.961, 0.0], [0.0, 0.0, 31.0]], "adsorbate": ["Al -2.39 1.53 0.99", "C -2.35 3.36 1.72", "H -2.30 3.22 2.80", "H -3.26 3.96 1.57", "H -1.46 3.96 1.47", "C -0.96 0.38 1.71", "H 0.07 0.76 1.62", "H -0.99 -0.68 1.42", "H -1.15 0.36 2.79", "Cl -4.28 0.63 1.73"], "nearest_atoms_of_the_slab": ["H 0.00 0.00 0.00", "H -2.49 4.38 0.00", "O -2.50 1.48 -0.88", "H -4.98 0.08 0.01", "O -2.51 4.47 -0.97", "O 0.09 -0.02 -0.97", "O -5.10 -0.03 -0.98", "O -2.51 -1.51 -1.05", "O 0.08 2.96 -1.04", "O -5.08 2.98 -1.05", "Ti -1.60 2.93 -2.09", "Ti -1.70 -0.03 -2.09", "O 0.08 -3.00 -1.05", "Ti -4.21 1.53 -2.08", "O 0.08 5.95 -1.05", "O 2.67 1.48 -1.05", "Ti -4.31 4.47 -2.06", "Ti 0.99 1.55 -2.05"]}, "run_times": ["the RPA on PBEsol's orbitals, in the DFT code, 2 runs (112 to 122 atoms): 184 to 194 s each on one H200.", "the RPA on PBEsol's orbitals, for the free adsorbate, in the DFT code (10 atoms): 28 s on one H100."]}